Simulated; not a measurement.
{"formula": "TaNbRu2Sb2", "space_group": "Pm", "property": "Mössbauer parameters", "of": {"nucleus": "121Sb"}, "method": {"name": "r²SCAN", "program": "dft", "known_error": "In our tests its isomer shifts missed 16 measured ones by 0.5 mm/s on average, and its quadrupole couplings missed 83 measured ones of various elements, three of them Sb's, by 10% in the median."}, "notes": ["The parameters are for atoms at rest. Velocities are for the γ ray of 37.13 keV. The coupling is eQVzz, for the ground level's tabulated quadrupole moment Q of −543 mb (Stone, IAEA, INDC(NDS)-0833, 2021). A site's number counts its element's sites in the structure's order.", "The isomer shift is against InSb, from the density at the nucleus by a straight line that is fitted to the measured shifts of 16 sites. In our tests that line put InSb itself at +0.47 mm/s, and not at zero. How well it ranks similar crystals hasn't been tested.", "Spin–orbit coupling is left out, which can move the gradients at and beside Ta and Sb. In our tests it moved some heavy elements' by next to nothing, and Bi's in Bi₂Se₃ by over half."], "caution": "The crystal's structure or ground state is in some doubt; see the notes after the results.", "values": {"sites": {"Sb1": {"isomer_shift_mm_per_s": 2.9, "quadrupole_coupling_mm_per_s": -0.93, "Vzz_1e21_V_per_m2": 2.13, "asymmetry": 0.11, "Vzz_axis": "at 54° to its shortest bond (to Ru)"}, "Sb2": {"isomer_shift_mm_per_s": 2.98, "quadrupole_coupling_mm_per_s": -0.57, "Vzz_1e21_V_per_m2": 1.3, "asymmetry": 0.07, "Vzz_axis": "at 57° to its shortest bond (to Ru)"}, "Sb3": {"isomer_shift_mm_per_s": 2.83, "quadrupole_coupling_mm_per_s": -0.48, "Vzz_1e21_V_per_m2": 1.1, "asymmetry": 0.78, "Vzz_axis": "at 53° to its shortest bond (to Ru)"}, "Sb4": {"isomer_shift_mm_per_s": 2.96, "quadrupole_coupling_mm_per_s": 0.35, "Vzz_1e21_V_per_m2": -0.8, "asymmetry": 0.15, "Vzz_axis": "towards a neighbouring Ru"}, "Sb5": {"isomer_shift_mm_per_s": 2.98, "quadrupole_coupling_mm_per_s": 0.37, "Vzz_1e21_V_per_m2": -0.85, "asymmetry": 0.04, "Vzz_axis": "towards a neighbouring Ru"}, "Sb6": {"isomer_shift_mm_per_s": 3.05, "quadrupole_coupling_mm_per_s": 0.45, "Vzz_1e21_V_per_m2": -1.04, "asymmetry": 0.69, "Vzz_axis": "at 54° to its shortest bond (to Ru)"}, "Sb7": {"isomer_shift_mm_per_s": 2.9, "quadrupole_coupling_mm_per_s": 0.56, "Vzz_1e21_V_per_m2": -1.27, "asymmetry": 0.37, "Vzz_axis": "along c"}, "Sb8": {"isomer_shift_mm_per_s": 3.03, "quadrupole_coupling_mm_per_s": 0.92, "Vzz_1e21_V_per_m2": -2.11, "asymmetry": 0.06, "Vzz_axis": "at 54° to its shortest bond (to Ru)"}}, "mean_isomer_shift_mm_per_s": 2.95}, "structure": {"cell": {"a": 8.709, "b": 4.354, "c": 13.063, "beta": 109.47}, "sites": [["Ta", "1a", 0, 0, 0], ["Ta", "1a", 0.2499, 0, 0.5], ["Ta", "1a", 0.5, 0, 0.0001], ["Ta", "1b", 0.125, 0.5, 0.75], ["Nb", "1a", 0.7503, 0, 0.5003], ["Nb", "1b", 0.3749, 0.5, 0.2501], ["Nb", "1b", 0.6252, 0.5, 0.7503], ["Nb", "1b", 0.8751, 0.5, 0.25], ["Ru", "1a", 0.1876, 0, 0.8751], ["Ru", "1a", 0.437, 0, 0.3753], ["Ru", "1a", 0.6877, 0, 0.8756], ["Ru", "1a", 0.9383, 0, 0.3753], ["Ru", "1b", 0.0623, 0.5, 0.1245], ["Ru", "1b", 0.3118, 0.5, 0.625], ["Ru", "1b", 0.5622, 0.5, 0.1245], ["Ru", "1b", 0.8134, 0.5, 0.6255], ["Sb", "1a", 0.125, 0, 0.25], ["Sb", "1a", 0.3748, 0, 0.7501], ["Sb", "1a", 0.6249, 0, 0.25], ["Sb", "1a", 0.8754, 0, 0.7503], ["Sb", "1b", 0.0004, 0.5, 0.5002], ["Sb", "1b", 0.25, 0.5, -0.0001], ["Sb", "1b", 0.4998, 0.5, 0.5002], ["Sb", "1b", 0.75, 0.5, 0.0001]], "relaxed_in": "r²SCAN", "starting_structure": "a calculated one from the Open Quantum Materials Database"}, "ground_state": {"method": "r²SCAN", "program": "dft", "energy_above_hull_meV_per_atom": 0, "magnetic_order": "none"}, "notes_on_the_results": {"notes": ["By Löwdin's projections, Sb1's valence shell holds 1.45 s and 3.53 p electrons, of which the p orbital along the axis of Vzz holds 1.17 electrons, and the two across it 1.18 each on average; Sb2's valence shell holds 1.46 s and 3.54 p electrons, of which the p orbital along the axis of Vzz holds 1.18 electrons, and the two across it 1.18 each on average; Sb8's valence shell holds 1.45 s and 3.53 p electrons, of which the p orbital along the axis of Vzz holds 1.18 electrons, and the two across it 1.17 each on average. These counts move charge from anions to cations, so they compare only between sites with like neighbours, and to about 0.03 electron. In our tests an imbalance of under 0.2 electron followed the gradient poorly. In a few test crystals an s electron was worth about −19 mm/s of shift, and a p electron +1.", "The remaining notes are on the crystal's structure and ground state.", "Without spin–orbit coupling, a narrow gap in r²SCAN of a compound of Sb, Te, Hg or Tl can be too wide as well as too narrow."]}, "run_times": {"this_property": ["r²SCAN single point with electric field gradients (24 atoms, 100 k-points): 39 s on 16 vCPUs (AMD EPYC).", "r²SCAN single point (24 atoms, 100 k-points): 61 s on 16 vCPUs (AMD EPYC).", "Together these used 27 vCPU-minutes."]}}